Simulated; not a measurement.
{"formula": "MgCo6SbAs3", "space_group": "P-6m2", "property": "Mössbauer parameters", "of": {"nucleus": "121Sb"}, "method": {"name": "r²SCAN", "program": "dft", "known_error": "In our tests its isomer shifts missed 16 measured ones by 0.5 mm/s on average, and its quadrupole couplings missed 83 measured ones of various elements, three of them Sb's, by 10% in the median."}, "notes": ["The parameters are for atoms at rest. Velocities are for the γ ray of 37.13 keV. The coupling is eQVzz, for the ground level's tabulated quadrupole moment Q of −543 mb (Stone, IAEA, INDC(NDS)-0833, 2021).", "The hyperfine field rests on the calculated magnetic order, leaves out its orbital and dipolar parts, and isn't given as a value. At Sb in Pd₂MnSb it was 15% too large (Phys. Rev. C 13, OSTI 7362589).", "The isomer shift is against InSb, from the density at the nucleus by a straight line that is fitted to the measured shifts of 16 sites. In our tests that line put InSb itself at +0.47 mm/s, and not at zero. How well it ranks similar crystals hasn't been tested.", "Spin–orbit coupling is left out, which can move the gradients at and beside Sb. In our tests it moved some heavy elements' by next to nothing, and Bi's in Bi₂Se₃ by over half.", "The gradients are those of the magnetic state, whose order, uneven filling of the orbitals or slight distortion can give a site a gradient or an asymmetry that the structure's symmetry forbids.", "The remaining notes are on the crystal's structure and ground state.", "r²SCAN puts the magnetic metals Cr, Fe and Co too low in energy beside many of their compounds, so one that has been made can seem unstable, most of all where that element is among its competing phases.", "r²SCAN can give a metal moments that are too large, or that the real one lacks, and can choose the wrong order."], "caution": "The crystal's structure or ground state is in some doubt; see the notes after the results.", "values": {"sites": {"Sb": {"isomer_shift_mm_per_s": 3.17, "quadrupole_coupling_mm_per_s": 1.48, "Vzz_1e21_V_per_m2": -3.37, "asymmetry": 0.03, "Vzz_axis": "along c", "contact_hyperfine_field_T": null}}}, "structure": {"cell": {"a": 6.98, "c": 3.589}, "sites": [["Mg", "1a", 0, 0, 0], ["Co", "3j", 0.5429, 0.4571, 0], ["Co", "3k", 0.1932, 0.8068, 0.5], ["Sb", "1c", "1/3", "2/3", 0], ["As", "3k", 0.8183, 0.1817, 0.5]], "relaxed_in": "r²SCAN", "starting_structure": "a calculated one from the Open Quantum Materials Database"}, "ground_state": {"method": "r²SCAN", "program": "dft", "energy_above_hull_meV_per_atom": 163, "magnetic_order": "antiferromagnetic", "kind_of_order_is_decided_in_this_method": false}, "notes_on_the_results": {"notes": ["At Sb the calculation gives a contact hyperfine field of size 13.7 T.", "By Löwdin's projections, Sb's valence shell holds 1.56 s and 3.77 p electrons, of which the p orbital along the axis of Vzz holds 1.25 electrons, and the two across it 1.26 each on average. These counts move charge from anions to cations, so they compare only between sites with like neighbours, and to about 0.03 electron. In our tests an imbalance of under 0.2 electron followed the gradient poorly. In a few test crystals an s electron was worth about −19 mm/s of shift, and a p electron +1.", "The remaining notes are on the crystal's structure and ground state.", "The magnetic order is undecided, since the lowest states are too close to rank with confidence.", "In its magnetic order, a distortion shifts atoms by up to 0.02 Å, which is averaged out in the structure that is given."]}, "run_times": {"this_property": ["r²SCAN single point with electric field gradients, 2 runs (22 atoms, spin-polarised): 1.9 min (300 k-points) and 3.7 min (616 k-points) on 16 vCPUs (AMD EPYC).", "r²SCAN single point (22 atoms, 336 k-points, spin-polarised): 3.0 min on 16 vCPUs (AMD EPYC).", "Together these used 2.3 vCPU-hours."]}}